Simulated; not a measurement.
{"formula": "HgGeF5", "space_group": "P-1", "property": "electric field gradients and quadrupole couplings", "method": {"name": "r²SCAN+rVV10", "program": "dft", "known_error": "These runs use's own PAW data, which differ from the ground state's."}, "notes": ["The gradients are for atoms at rest. Vzz is the tensor's principal value of largest size. A coupling is the size of eQVzz/h, for the isotope's tabulated quadrupole moment Q (Stone, IAEA, INDC(NDS)-0833, 2021). A site's number counts its element's sites in the structure's order.", "Spin–orbit coupling is left out, which can move the gradients at and beside Hg. In our tests it moved some heavy elements' by next to nothing, and Bi's in Bi₂Se₃ by over half.", "We haven't compared a gradient at Hg with measurement, so the known error doesn't cover it.", "The remaining notes are on the crystal's structure and ground state.", "The gap of a halide in r²SCAN+rVV10 is typically 25 to 35% too narrow, by our tests."], "caution": "Some of these results are doubtful; see the notes after them.", "values": {"sites": {"Hg": {"Vzz_1e21_V_per_m2": -27.8, "asymmetry": 0.24, "Vzz_axis": "towards a neighbouring F", "isotope": "201Hg", "quadrupole_coupling_size_MHz": 260, "highest_NQR_line_MHz": 131}, "Ge1": {"Vzz_1e21_V_per_m2": 12.7, "asymmetry": 0.91, "isotope": "73Ge", "quadrupole_coupling_size_MHz": 60.4, "highest_NQR_line_MHz": 9.36}, "Ge2": {"Vzz_1e21_V_per_m2": 16.2, "asymmetry": 0.1, "isotope": "73Ge", "quadrupole_coupling_size_MHz": 76.7, "highest_NQR_line_MHz": 12.8}, "F1": {"Vzz_1e21_V_per_m2": 14.1, "asymmetry": 0.1}, "F2": {"Vzz_1e21_V_per_m2": 15.8, "asymmetry": 0.3}, "F3": {"Vzz_1e21_V_per_m2": 16.4, "asymmetry": 0.35}, "F4": {"Vzz_1e21_V_per_m2": 16.4, "asymmetry": 0.22}, "F5": {"Vzz_1e21_V_per_m2": 14.7, "asymmetry": 0.23}}}, "structure": {"cell": {"a": 5.506, "b": 5.641, "c": 7.128, "alpha": 69.27, "beta": 80.82, "gamma": 92.34}, "sites": [["Hg", "2i", 0.4124, 0.5965, 0.3385], ["Ge", "1a", 0, 0, 0], ["Ge", "1b", 0, 0, 0.5], ["F", "2i", -0.0138, 0.3324, 0.3896], ["F", "2i", 0.1143, 1.0483, 0.7242], ["F", "2i", 0.2427, 0.7961, 0.0646], ["F", "2i", 0.2033, 0.2633, 0.9669], ["F", "2i", 0.3087, 0.0401, 0.3724]], "relaxed_in": "r²SCAN+rVV10", "starting_structure": "a guess, made by putting other elements into another crystal's structure, and relaxing or resizing it with learned potentials"}, "ground_state": {"method": "r²SCAN+rVV10", "program": "dft", "energy_above_hull_meV_per_atom": 0, "magnetic_order": "none"}, "notes_on_the_results": {"notes": ["Where the asymmetry is near 1, Vzz's sign and axis say little.", "The remaining notes are on the crystal's structure and ground state.", "The crystal's relaxation moved far from the starting structure."]}, "run_times": {"this_property": ["r²SCAN+rVV10 single point with electric field gradients (14 atoms, 200 k-points): 60 s on 4 vCPUs (Intel Xeon)."]}}